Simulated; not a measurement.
{"property": "capture of carriers at a defect's level", "host": "4H-SiC", "formula": "SiC", "space_group": "P6_3mc", "defect": "an interstitial Mo", "symbol": "Mo_i", "level": "(+3/+2)", "series": ["Capture at the levels of Mo_i in 4H-SiC", "Capture at the (+3/+2) level of Mo_i in 4H-SiC, alone and with a neighbouring defect", "Capture at the (+3/+2) level of interstitials in 4H-SiC", "Capture at the (+3/+2) level of interstitial Mo, in several hosts"], "method": "Every value is calculated by DFT, and not measured, in our plane-wave PAW DFT code. Each is under its method's name: the screened hybrid HSE06; DD-r²SCAN, which is r²SCAN with a share of 1/ε∞ = 0.151 of unscreened exact exchange; the middle-range hybrid HISS; or plain r²SCAN, whose gap is too narrow. The cell has 160 sites, on r²SCAN's lattice, with a shifted 2×2×2 k-mesh and smooth cutoffs centred on 390 eV (HSE06 and HISS) and 450 eV (DD-r²SCAN and r²SCAN). Each charge's start came from a search of many sites, shapes and spins in r²SCAN and HSE06. HSE06 relaxed those starts. To find two states that a downhill path joins, one charge's structure is then given the other charge and relaxed. Each method relaxed both states at those spins, and followed each along the line through the minima, with closed shells kept unpolarised. Lower electronic states were searched for at both minima's structures, and not at the other points. The points take a looser SCF tolerance than the default, which moved a test's energy by under 0.2 meV. Where the carrier leaves its orbital on the defect, the difference of the two curves is extended as a straight line. Levels have Kumagai and Oba's correction (Phys. Rev. B 89, 195205), and count from that method's own band edges. The ions beyond the cell are added, as a second vibration that a point charge displaces, to the relaxation energies, Huang–Rhys factors, light, barriers and cross-sections. Cross-sections follow Alkauskas, Yan and Van de Walle (Phys. Rev. B 90, 075202), on each method's anharmonic curves. All take HSE06's electron–phonon coupling with the bands within 26 meV of the edge, uncorrected for the cell's charge, and a point charge's Sommerfeld factor at HSE06's harmonic mean mass. That analysis is by our own code. There is no spin–orbit coupling, dispersion term, vibrational entropy or narrowing of the gap by vibrations.", "lab_check": {"result": "This kind missed most of the marks that were set before it was compared with measurements. Only its levels passed. The figures are HSE06's, mostly for Si, Ge and GaN, and no gate oxide or silicon nitride was checked.", "levels": "Passed in HSE06 and DD-r²SCAN, and missed in the other two. 55 of 57 were found, and missed by 0.13 eV on average (10% of the gap), and by up to 0.67. DD-r²SCAN's missed by 0.13, HISS's by 0.18 and r²SCAN's by 0.28. Differences within a host missed by 0.14 eV, which is 90% of their mean size, though those over 0.2 eV had the right sign in 93% of pairs. The only three in oxides (Ga₂O₃ and ZnO) were all about 0.4 eV too shallow (34 to 71% of their depth). HSE06's gaps of GaN and AlN are 8% too narrow, and the other hybrids' 5 to 16% too wide. Oxides' gaps may be further off.", "relaxation_energies": "Missed. 20 were too large by 0.17 eV on average (53% of the measured mean), as an offset and not a factor, and the other hybrids' were larger still. In GaN about 0.07 eV of that comes from how the measured ones are defined. Changes within a host were good to 28%, and those over 0.1 eV had the right sign in 96% of pairs. Ten phonon energies were 37% too low, largely as they leave out the ions beyond the cell.", "light": "Missed. All 16 energies were too low, by 0.45 eV on average (17%; DD-r²SCAN's missed by 12% and HISS's by 11%) and by up to 1.3 in ZnO, though changes over 0.2 eV within a host all had the right sign. Ten widths in GaN were within 11% on average, but their order was unreliable.", "cross_sections": "Missed badly. 30 of 44 got a value. The 16 that release under three times their relaxation energy were off by a median factor of 10, and by up to 10⁵. The other 14 were off by a median factor of about 6,000, and by up to 10¹⁰ or more, nearly all too low, as were all 7 at attractive centres.", "barriers": "Missed. The cross-sections' own had a value for only 11, which missed by 0.02 eV on average, or as much as their size. Of the 16 classical barriers on the curves, 8 were under 0.1 eV, and the rest were 0.12 to 2.3 eV. So a high barrier or a small cross-section here doesn't show that the real capture is slow."}, "known_error": "A random sample, of 69 levels of 25 defects, was repeated in HSE06 in a cell about twice as large, at one k-point. In gaps over 2 eV the levels moved by 0.3% of the gap on average, the relaxation energies by 1.5% of their mean and the barriers by 5% of theirs. In narrower gaps those were 1.3%, 7% and 27%, the last mostly in a few cases. Cross-sections typically moved under twofold, but at worst by over 10⁵ (in Ge). By the later, fuller set of those repeats, about one in nine distances between the minima, and one in seven Huang–Rhys factors, moved by 10% or more. Searching 26 crossings in all coordinates changed their barriers by about 20% of their mean, and lowered 5 by over 0.1 eV. In a small cell, VASP's HSE06 repeated 172 sums of the two relaxation energies to 0.3% of their mean in the wider gaps, and to 0.5% in the narrower. In one more it ended in another electronic state, and was 55% higher. A barrier that rests on an extended curve is rough. Searching 47 defects again, with three times the random moves, found a state that was over 0.1 eV lower at 5 of their 154 stable charges (3%), all in oxides.", "definitions": "Q is the mass-weighted distance along the straight line from the higher charge's minimum (x = 0) to the lower's (x = 1). A charge's relaxation energy is its energy at the other's structure above its own minimum. Its phonon energy is from the cell's curvature along Q about that minimum, and its Huang–Rhys factor counts the phonons in its relaxation. A barrier on the curves is the least classical energy at which the two states meet, with the carrier at its band's edge. Tunnelling or a crossing off the line can make a real activation energy far lower, and a repulsive centre's field adds to it. Marcus's is (released − λ)²/4λ, for the mean relaxation energy λ, where the two are within twofold. A capture is inverted if it releases more than the final charge's relaxation energy. Light's energies are vertical ones, between the level and that band's edge. They're given where they lie in the gap and both charges keep the carrier on the defect, and don't show that it glows. A width is at half height, for a Gaussian. It takes one vibration along the line for all those in the cell, and so is narrower than they would give wherever soft and stiff ones both take part. A cross-section is for direct capture by many phonons alone, into one final structure, and is the coefficient over √(3kT/m), with the density-of-states mass. It leaves out capture through excited or hydrogen-like states, other vibrations, Auger capture and light, so a real one can be far larger. The carrier is taken to be in its band, though many oxides trap holes by themselves. A host's atom between the sites, with an empty site beside it, has sometimes just swung aside by about 1 Å, with its bonds whole. A small v is a vacancy.", "notes_with_values_in_HSE06_unless_they_name_another_method": ["Some of these results are doubtful; see the notes after them."], "band_gap_eV": {"HSE06": 3.14, "DD-r²SCAN": 3.5, "HISS": 3.68, "r²SCAN": 2.61}, "level_above_valence_band_eV": {"HSE06": 0.36, "DD-r²SCAN": 0.51, "HISS": 0.61, "r²SCAN": 0.06}, "distance_between_the_minima_u½Å": {"HSE06": 0.95, "DD-r²SCAN": 0.95, "HISS": 0.95, "r²SCAN": 0.92}, "longest_move_of_an_atom_Å": {"HSE06": 0.07, "DD-r²SCAN": 0.07, "HISS": 0.07, "r²SCAN": 0.07}, "part_of_each_relaxation_energy_from_ions_beyond_the_cell_eV": 0.09, "states": [{"charge": 3, "net_spin_μB": 3, "structure_in_HSE06": "One Mo lies between the sites, with 6 C at 2.11 to 2.32 Å and 6 Si at 2.27 to 2.56 Å. Only an atom's twelve nearest neighbours are counted, and others may be as near as the last.", "relaxation_energy_eV": {"HSE06": 0.33, "DD-r²SCAN": 0.34, "HISS": 0.37, "r²SCAN": 0.3}, "phonon_energy_meV": {"HSE06": 48, "DD-r²SCAN": 48, "HISS": 51, "r²SCAN": 46}, "Huang_Rhys_factor": {"HSE06": 5.9, "DD-r²SCAN": 5.9, "HISS": 6.2, "r²SCAN": 5.3}}, {"charge": 2, "net_spin_μB": 2, "structure_in_HSE06": "One Mo lies between the sites, with 6 C at 2.15 to 2.30 Å and 6 Si at 2.20 to 2.58 Å. Only an atom's twelve nearest neighbours are counted, and others may be as near as the last.", "relaxation_energy_eV": {"HSE06": 0.34, "DD-r²SCAN": 0.35, "HISS": 0.38, "r²SCAN": 0.32}, "phonon_energy_meV": {"HSE06": 49, "DD-r²SCAN": 50, "HISS": 52, "r²SCAN": 48}, "Huang_Rhys_factor": {"HSE06": 5.9, "DD-r²SCAN": 6.0, "HISS": 6.3, "r²SCAN": 5.5}}], "electron_capture": {"reaction": "Mo_i(+3) + e⁻ → Mo_i(+2)", "centre": "attractive", "energy_released_eV": {"HSE06": 2.78, "DD-r²SCAN": 2.99, "HISS": 3.07, "r²SCAN": 2.55}, "barrier_rests_on_an_extended_curve_in": "HSE06, DD-r²SCAN, HISS and r²SCAN", "barrier_on_the_curves_eV": {"HSE06": "over 2.5", "DD-r²SCAN": "over 2.5", "HISS": "over 2.5", "r²SCAN": "over 2.5"}, "Marcus's_barrier_eV": {"HSE06": "over 2.5", "DD-r²SCAN": "over 2.5", "HISS": "over 2.5", "r²SCAN": "over 2.5"}, "emitted_light_eV": {"HSE06": 2.43, "DD-r²SCAN": 2.64, "HISS": 2.69, "r²SCAN": 2.23}, "its_width_at_0_K_eV": {"HSE06": 0.35, "DD-r²SCAN": 0.36, "HISS": 0.37, "r²SCAN": 0.35}, "absorbed_light_that_frees_the_carrier_eV": {"HSE06": 3.11, "DD-r²SCAN": 3.32, "HISS": 3.44}, "doubts_on_the_cross_section": "In HSE06 the capture releases over three times its relaxation energy, where one vibration gives far too little, and other routes usually take over. An attractive centre often captures much faster through its hydrogen-like states.", "direct_multiphonon_cross_section_at_300_K_cm²": {"HSE06": "under 1e-24", "DD-r²SCAN": "under 1e-24", "HISS": "under 1e-24", "r²SCAN": "under 1e-24"}, "in_HSE06": {"coupling_eV_per_u½Å": 0.026, "coupling_taken_at": "Mo_i(+2)", "Sommerfeld_factor_at_300_K": 28.0}}, "hole_capture": {"reaction": "Mo_i(+2) + h⁺ → Mo_i(+3)", "centre": "repulsive", "energy_released_eV": {"HSE06": 0.36, "DD-r²SCAN": 0.51, "HISS": 0.61, "r²SCAN": 0.06}, "barrier_on_the_curves_eV": {"HSE06": 0.0, "DD-r²SCAN": 0.03, "HISS": 0.04, "r²SCAN": 0.05}, "Marcus's_barrier_eV": {"HSE06": 0.0, "DD-r²SCAN": 0.02, "HISS": 0.04, "r²SCAN": 0.05}, "emitted_light_eV": {"DD-r²SCAN": 0.18, "HISS": 0.24}, "absorbed_light_that_frees_the_carrier_eV": {"HSE06": 0.71, "DD-r²SCAN": 0.86, "HISS": 0.99, "r²SCAN": 0.37}, "doubts_on_the_cross_section": "A point charge overstates the repulsion of so heavy or weakly screened a carrier.", "direct_multiphonon_cross_section_at_300_K_cm²": {"HSE06": 2e-20, "DD-r²SCAN": 1.3e-20, "HISS": 9.5e-21, "r²SCAN": 2.2e-21}, "its_range_among_the_hybrids_in_decades": 0.3, "in_HSE06": {"coupling_eV_per_u½Å": 0.015, "coupling_taken_at": "Mo_i(+3)", "Sommerfeld_factor_at_300_K": 2.2e-05, "coefficient_at_300_K_cm³_per_s": 1.8e-13, "cross_section_cm²": {"150 K": 8.1e-22, "450 K": 8.5e-20}, "its_activation_energy_near_300_K_eV": 0.1}}, "agreement_between_methods": {"the_level_lies": {"in the gap's lower half": "HSE06, DD-r²SCAN, HISS and r²SCAN"}, "the_lower_barrier_on_the_curves_is": {"the hole's": "HSE06, DD-r²SCAN, HISS and r²SCAN"}, "the_electron's_capture_is": {"inverted": "HSE06, DD-r²SCAN, HISS and r²SCAN"}, "the_hole's_capture_is": {"inverted": "HSE06, DD-r²SCAN and HISS", "not inverted": "r²SCAN"}, "range_of_λ_among_the_hybrids_as_percent_of_its_mean": 10}, "atoms_in_HSE06": {"orbital_that_takes_the_carrier": "By Löwdin's projections at x = 0.5 and one k-point, which can make like atoms differ, it has 48% on Mo1 (mostly d), 8% on C1 (mostly p), 8% on C3 (mostly p) and 6% on C2 (mostly p), and 3% on the half of the atoms that is furthest from the defect.", "bonds_and_near_distances_that_change_most_Å_from_+3_to_+2": ["Si1–Mo1 2.267 → 2.197", "C1–Mo1 2.110 → 2.171", "C3–Mo1 2.112 → 2.168", "Si2–C5 1.972 → 2.021", "Si2–Mo1 2.267 → 2.226", "C2–Mo1 2.112 → 2.147"], "columns": "atom | place at x = 0, in Å from the defect's middle | move to x = 1, in Å | moments at x = 0 and 1, in μB | Bader charges likewise", "nearest_atoms": ["Mo1 | 0.00 0.00 0.00 | -0.01 0.00 -0.07 | 1.46 1.03 | 0.96 0.58", "C1 | 1.59 0.92 1.03 | 0.01 0.01 0.02 | 0.17 0.09 | -2.59 -2.69", "C2 | -1.59 0.92 1.04 | 0.00 0.00 0.02 | 0.17 0.12 | -2.58 -2.64", "C3 | 0.00 -1.84 1.04 | -0.01 -0.01 0.02 | 0.17 0.09 | -2.58 -2.68", "Si1 | -1.76 1.01 -1.02 | 0.01 -0.02 0.03 | 0.07 0.04 | 2.73 2.73", "Si2 | -0.01 -2.02 -1.02 | -0.04 0.00 0.04 | 0.07 0.06 | 2.73 2.72", "Si3 | 1.76 1.01 -1.02 | 0.00 0.03 0.04 | 0.07 0.07 | 2.73 2.71", "C4 | 0.00 1.78 -1.49 | 0.02 0.02 -0.01 | 0.04 0.02 | -2.66 -2.66", "C5 | 1.54 -0.89 -1.49 | 0.00 0.01 0.00 | 0.04 0.04 | -2.66 -2.64", "C6 | -1.54 -0.89 -1.49 | -0.02 -0.03 -0.02 | 0.04 0.02 | -2.67 -2.67"]}, "curves_in_HSE06": {"columns": "x | Q in u½Å | the cell's energy in eV above its own minimum, of Mo_i(+3) | of Mo_i(+2). Brackets mark a point that the curve leaves out, as one charge's electrons are changing their state there or before it, and a dash one that wasn't obtained.", "points": ["-3.27 | -3.11 | 2.593 | –", "-2.39 | -2.27 | 1.397 | –", "-1.56 | -1.49 | 0.600 | –", "-0.76 | -0.72 | 0.141 | (0.704)", "0.00 | 0.00 | 0.000 | 0.256", "0.25 | 0.24 | 0.015 | 0.145", "0.50 | 0.48 | 0.061 | 0.065", "0.75 | 0.71 | 0.137 | 0.016", "1.00 | 0.95 | 0.243 | 0.000", "1.73 | 1.65 | 0.727 | 0.142", "2.51 | 2.39 | 1.507 | 0.601", "3.30 | 3.14 | 2.570 | 1.400", "4.13 | 3.93 | (3.821) | 2.599"]}, "host_crystal": {"primitive_cell_Å": ["3.0779 0.0000 0.0000", "-1.5390 2.6655 0.0000", "0.0000 0.0000 10.0772"], "supercell_matrix": [[0, 4, 0], [2, -1, -1], [-5, -2, 0]], "nearest_image_Å": 12.3, "means_over_directions_in_r²SCAN": {"optical_permittivity": 6.64, "static_permittivity": 10.0, "mean_longitudinal_optical_phonon_meV": 121}, "masses_of_one_band_and_valley_in_HSE06": {"electron": {"density_of_states": 0.35, "harmonic_mean": 0.34}, "hole": {"density_of_states": 1.6, "harmonic_mean": 0.68}}}, "notes_on_the_results": {"notes_with_values_in_HSE06_unless_they_name_another_method": ["In the search for starts Mo_i(+3) had another spin within 0.1 eV, so its spin is undecided.", "In the search for starts Mo_i(+2) had another spin within 0.1 eV, so its spin is undecided."]}, "run_times": ["HSE06 relaxation and search for lower electronic states in our DFT code, 3 runs (161 atoms): 29 to 60 s each on one H100.", "HSE06 in our DFT code: both charges' relaxations, the points of both curves, and the searches for lower electronic states (161 atoms): 266 s on one H100.", "HSE06 relaxation of the perfect supercell, and band edges in the primitive cell, in our DFT code (160 atoms): 12 s on one H200.", "HSE06 electron–phonon couplings with the band edges in our DFT code (161 atoms): 156 s on one H100.", "DD-r²SCAN in our DFT code: both charges' relaxations, the points of both curves, and the searches for lower electronic states (161 atoms): 370 s on one H100.", "DD-r²SCAN relaxation of the perfect supercell, and band edges in the primitive cell, in our DFT code (160 atoms): 13 s on one H200.", "HISS in our DFT code: both charges' relaxations, the points of both curves, and the searches for lower electronic states (161 atoms): 324 s on one H100.", "HISS relaxation of the perfect supercell, and band edges in the primitive cell, in our DFT code (160 atoms): 33 s on one H200.", "r²SCAN in our DFT code: both charges' relaxations, the points of both curves, and the searches for lower electronic states (161 atoms): 2,247 s on 32 vCPUs (AMD EPYC 9755).", "r²SCAN relaxation of the perfect supercell, and band edges in the primitive cell, in our DFT code (160 atoms): 23 s on 32 vCPUs (AMD EPYC)."]}